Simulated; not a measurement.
{"formula": "La12Co5Ga", "space_group": "C2/m", "property": "magnetic ground state among collinear orders", "method": {"name": "r²SCAN", "program": "dft", "known_error": "On metals of V to Ni other than oxides and halides in our tests, it told rightly whether a magnet has a net moment or is an antiferromagnet in 82 of 96, made strong magnets' net moments 14% too large on average, and gave moments to 13 of 22 that have no magnetic order. Its competing phases and elements may have used any of our builds. Put on one zero, their energies agreed within 0.13 meV per atom in nine of ten, but about one magnetic run in fifty ended in another state."}, "notes": ["The moments are spins alone, and a site's is that within a sphere whose radius is about 0.4 of its atom's shortest bond.", "A label such as La4 counts that element's sites, in the structure's order.", "r²SCAN puts the magnetic metals Cr, Fe and Co too low in energy beside many of their compounds, so one that has been made can seem unstable, most of all where that element is among its competing phases.", "Plain r²SCAN's moments in the antiferromagnetic metals that we tested were about right where the measured ones are large, but 1 to 2 μB too high where those are about 2 μB or less. Plain r²SCAN also gives moments, small or large, to many metals that have no magnetic order."], "caution": "Some of these results are doubtful; see the notes after them.", "values": {"magnetic_order": "antiferromagnetic", "kind_of_order_is_decided_in_this_method": false, "net_moment_μB_per_formula_unit": 0.0, "site_moments_μB": {"La4": [0.06, -0.06], "La3": [0.04, -0.04], "Co1": [1.53, -1.53], "Co2": [0.59, -0.59], "Co3": [0.21, -0.21]}, "list_of_orders": [{"order": "spins opposed in none of the Co–Co pairs at 2.94 Å, none at 3.74 Å, all at 4.19 Å and none at 7.17 Å (0.6 to 1.5 μB on Co)", "energy_meV_per_magnetic_atom": 0}, {"order": "the ground state's order (spins opposed in all of the Co–Co pairs at 2.94 Å, none at 3.74 Å, all at 4.19 Å and half at 7.17 Å)", "energy_meV_per_magnetic_atom": 4.4}, {"order": "spins opposed in none of the Co–Co pairs at 3.74 Å and all at 7.17 Å (0.7 to 1.5 μB on only 3/5 of the Co)", "energy_meV_per_magnetic_atom": 5.3}, {"order": "spins opposed in none of the Co–Co pairs at 2.94 Å, all at 3.74 Å, half at 4.19 Å and half at 7.17 Å", "energy_meV_per_magnetic_atom": 28}]}, "structure": {"cell": {"a": 13.896, "b": 9.994, "c": 9.557, "beta": 131.55}, "sites": [["La", "4i", 0.3134, 0, 0.6253], ["La", "4i", 0.3528, 0, 0.0315], ["La", "8j", 0.003, 0.1732, 0.6993], ["La", "8j", 0.2146, 0.1888, 0.2092], ["Co", "2a", 0, 0, 0], ["Co", "4g", 0, 0.3075, 0], ["Co", "4i", 0.1419, 0, 0.634], ["Ga", "2d", 0, 0.5, 0.5]], "relaxed_in": "r²SCAN", "starting_structure": "a calculated one from the Alexandria database"}, "ground_state": {"method": "r²SCAN", "program": "dft", "energy_above_hull_meV_per_atom": 46}, "notes_on_the_results": {"notes": ["By their coarse meshes of k-points, the list's energies can be several meV off.", "The crystal's relaxation began in space group Immm with 18 atoms in the primitive cell, and didn't keep that symmetry.", "The magnetic order is undecided, since the lowest states are too close to rank with confidence. One of them has a net moment of 1.3 μB per formula unit, and the values are for another. Spins are parallel out to 7.21 Å, and opposed in all of the Co2–Co2 pairs at 7.27 Å and in all of the Co1–Co2 pairs at 7.43 Å. That leaves out the Co atoms with smaller moments. The spins form alternating (001) layers, 7.2 Å apart.", "This is the lowest state found from 23 collinear starts. The list's distances and energies, per magnetic atom, are from rougher runs with fewer k-points, on the structure relaxed from parallel spins. With the two compared states relaxed and with the full k-points, this state lies 3.4 meV per magnetic atom below the state that parallel spins led to. The order that is lowest in the list ends 3.4 meV per magnetic atom above this one. Some spins of a parallel start turned over by themselves, so there is no relaxed parallel state to compare with. The list leaves out further states, from +38 up. The atoms that count as magnetic here are 3/5 of the Co."]}}